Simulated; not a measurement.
{"formula": "KFeRhCl6", "space_group": "P312", "property": "band gap", "method": {"name": "HSE06, without phonons or spin–orbit coupling", "program": "dft", "known_error": "In our tests on 44 magnetic insulators of 3d metals, HSE06 missed the measured gap, mostly an edge of absorption, by 0.7 eV on average, and was usually too wide."}, "notes": ["HSE06's band edges were sought on its k-mesh, at points where the ground state's bands lie at or near their edges, and where its own levels pointed to a narrower gap. So a place that symmetry doesn't fix is usually taken from those bands, and is only rough.", "Excitations within a partly filled d shell can absorb light far below this gap.", "Coordinates of k are in the reciprocal axes of the conventional cell.", "The remaining notes are on the crystal's structure and ground state.", "r²SCAN+U+rVV10 can choose the wrong magnetic order, or give one to a crystal that really has none."], "caution": "The crystal's structure or ground state is in some doubt; see the notes after the results.", "values": {"band_gap_eV": 2.61, "gap_type": "direct", "valence_top_at": "near k = (0.49, −0.23, 0.36)", "conduction_bottom_at": "near k = (0.49, −0.23, 0.36)", "least_direct_gap_eV": 2.61, "sizes_of_the_largest_moments_within_atomic_spheres_μB": {"Fe": 3.62}}, "structure": {"cell": {"a": 6.255, "c": 6.834}, "sites": [["K", "1a", 0, 0, 0], ["Fe", "1d", "1/3", "2/3", 0.5], ["Rh", "1f", "2/3", "1/3", 0.5], ["Cl", "6l", 0.3716, 0.0159, 0.698]], "relaxed_in": "r²SCAN+U+rVV10 (U = 2.5 eV on Fe)", "starting_structure": "a calculated one from the Alexandria database"}, "ground_state": {"method": "r²SCAN+U+rVV10", "program": "dft", "energy_above_hull_meV_per_atom": 32, "band_gap_eV": 1.89, "magnetic_order": "ferromagnetic", "kind_of_order_is_decided_in_this_method": false}, "notes_on_the_results": {"notes": ["Both edges belong to the minority spin.", "The valence bands are as high at L, to within 0.01 eV.", "The remaining notes are on the crystal's structure and ground state.", "The magnetic order is undecided, since the lowest states are too close to rank with confidence."]}, "run_times": {"this_property": ["HSE06 single point with band energies (9 atoms, 36 k-points, bands at 5 k-points, spin-polarised): 61 s on 16 vCPUs (Intel Xeon)."]}}